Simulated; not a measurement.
{"formula": "CoCrO4", "space_group": "Pnma", "property": "magnetic ground state among collinear orders", "method": {"name": "r²SCAN+U (U = 2.3 eV on Co and 1 eV on Cr)", "program": "dft", "known_error": "On oxides and halides with a U in our tests, it told rightly whether a magnet has a net moment or is an antiferromagnet in 158 of 184, missed measured ordered moments by 0.3 μB on average, and gave an order to 10 of 11 that really have none. Its competing phases and elements may have used any of our builds. Put on one zero, their energies agreed within 0.13 meV per atom in nine of ten, but about one magnetic run in fifty ended in another state."}, "notes": ["The moments are spins alone, and a site's is that within a sphere whose radius is about 0.4 of its atom's shortest bond.", "In our tests on oxides, the gap in r²SCAN with a U missed measured ones by 0.5 eV on average, and was about as often too wide as too narrow."], "caution": "Some of these results are doubtful; see the notes after them.", "structure": {"cell": {"a": 10.203, "b": 5.98, "c": 4.904}, "sites": [["Co", "4c", 0.2227, 0.25, 0.0653], ["Cr", "4c", 0.4088, 0.25, 0.6271], ["O", "4c", 0.0668, 0.25, 0.8202], ["O", "4c", 0.384, 0.25, 0.3023], ["O", "8d", 0.1651, 0.5297, 0.2697]], "relaxed_in": "r²SCAN+U (U = 2.3 eV on Co and 1 eV on Cr)", "starting_structure": "a calculated one from the Materials Project"}, "values": {"magnetic_order": "antiferromagnetic", "kind_of_order_is_decided_in_this_method": true, "net_moment_μB_per_formula_unit": 0.0, "site_moments_μB": {"Co": [2.54, -2.54]}, "list_of_orders": [{"order": "the ground state's order (spins opposed in all of the Co–Co pairs at 3.91 Å, none at 4.91 Å and all at 5.40 Å)", "energy_meV_per_magnetic_atom": -18.7}, {"order": "spins opposed in all of the Co–Co pairs at 3.91 Å, none at 4.91 Å and none at 5.40 Å", "energy_meV_per_magnetic_atom": -16.7}, {"order": "spins opposed in half of the Co–Co pairs at 3.91 Å, all at 4.91 Å and all at 5.40 Å", "energy_meV_per_magnetic_atom": -12.1}, {"order": "spins opposed in half of the Co–Co pairs at 3.91 Å, all at 4.91 Å and half at 5.40 Å", "energy_meV_per_magnetic_atom": -12.0}, {"order": "parallel spins", "energy_meV_per_magnetic_atom": 0}]}, "ground_state": {"method": "r²SCAN+U", "program": "dft", "energy_above_hull_meV_per_atom": 63}, "notes_on_the_results": {"notes": ["By their coarse meshes of k-points, the list's energies can be several meV off.", "The crystal lies 63 meV per atom above another structure of this formula, a measured one (COD 1008104) in space group Cmcm.", "Spins are opposed in all of the Co–Co pairs at 3.91 Å and in none at 4.90 Å. The spins form alternating (110) layers, 2.6 Å apart.", "This is the lowest state found from 15 collinear starts. The list's distances and energies, per Co, are from rougher runs with fewer k-points, on the structure relaxed from parallel spins. With the two compared states relaxed and with the full k-points, this state lies 19.3 meV per Co below parallel spins. The list leaves out further states, from −11.9 up.", "The electrons with a U may settle in several states, and this is the lowest that a search found in this cell."]}}